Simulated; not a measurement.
{"formula": "Sr2SnSbAs", "space_group": "P2_1/m", "property": "surface energy and band edges", "of": {"face": "(0 0 1)", "termination": "SrSb, with Sn at 1.72 Å beneath it as cut"}, "method": {"name": "r²SCAN+rVV10 on a slab, with HSE06 for the band edges that are marked so", "program": "dft", "known_error": "In our tests on ten faces, ionisation energies were on average 0.4 eV off in HSE06 and 0.8 in r²SCAN, and up to 1.1 and 1.7 too low (MgO), and seven faces' affinities 0.3 and 0.4 eV off on average, and up to 0.9 and 1.2; the surface energy is untested."}, "notes": ["The cut breaks 12.6 Sr–Sb (3.43 Å) bonds per nm², for the two new faces together.", "The slab is bare and stoichiometric. A learned potential (PET-OMat) chose its cut and starting positions, from which r²SCAN+rVV10 relaxed it, with its middle held. A reconstruction may have been missed.", "The values leave out spin–orbit coupling.", "The remaining notes are on the crystal's structure and ground state.", "Without spin–orbit coupling, a narrow gap in r²SCAN+rVV10 of a compound of Sb, Te, Hg or Tl can be too wide as well as too narrow."], "structure": {"cell": {"a": 7.05, "b": 4.49, "c": 11.239, "beta": 107.03}, "sites": [["Sr", "2e", 0.1617, 0.25, 0.379], ["Sr", "2e", 0.7778, 0.25, 0.019], ["Sn", "2e", 0.3398, 0.25, 0.7783], ["Sb", "2e", 0.6613, 0.25, 0.3838], ["As", "2e", 0.9781, 0.25, 0.8165]], "relaxed_in": "r²SCAN+rVV10", "starting_structure": "a calculated one from the Alexandria database", "slab": {"atoms": 20, "thickness_A": 21.5, "surface_cell": {"a": 4.49, "b": 7.05, "gamma": 90.0}}}, "values": {"surface_energy_J_per_m2": 0.51, "ionisation_energy_eV": 3.56, "electron_affinity_eV": 3.04, "ionisation_energy_hse06_eV": 3.64, "electron_affinity_hse06_eV": 2.92, "gap_at_face_eV": 0.52, "tensile_surface_stress_averaged_over_directions_N_per_m": 0.5, "outer_atoms_move_out_from_slab_middle_A": {"Sr": -0.18, "Sb": 0.12}}, "ground_state": {"method": "r²SCAN+rVV10", "program": "dft", "energy_above_hull_meV_per_atom": 70, "magnetic_order": "none"}, "run_times": {"this_property": ["The learned potential PET-OMat, first guess at the structure, which DFT may not use (10 atoms): 8 s on 4 vCPUs (Intel Xeon).", "The learned potential PET-OMat, screening and relaxations of candidate slabs, 3 runs (at most 128 atoms): from 23 s (1 face) to 3.4 min (14 faces) on 16 vCPUs (AMD EPYC), summing to 4.6 min.", "r²SCAN+rVV10 relaxation in a fixed cell, 8 runs (cell with vacuum): from 8 s (10 atoms, 20 k-points, 6 steps) to 27 s (30 atoms, 10 k-points, 5 steps) on 16 vCPUs, summing to 2.7 min.", "r²SCAN+rVV10 single point, 9 runs: from 8 s (10 atoms, 126 k-points) to 28 s (30 atoms, 21 k-points, cell with vacuum) on 16 vCPUs, summing to 2.2 min.", "r²SCAN+rVV10 single point, 6 runs: from 19 s (10 atoms, 12 k-points, cell with vacuum) to 51 s (20 atoms, 8 k-points, cell with vacuum) on 4 vCPUs (Intel Xeon), summing to 3.1 min.", "r²SCAN+rVV10 single point with band energies, 4 runs (cell with vacuum): from 24 s (20 atoms, 28 k-points, bands at 26 k-points) to 91 s (30 atoms, 21 k-points, bands at 21 k-points) on 16 vCPUs, summing to 3.6 min.", "r²SCAN+rVV10 single point with band energies, 2 runs (10 atoms, bands at 1 k-point): 13 s (50 k-points) and 17 s (60 k-points) on 4 vCPUs (Intel Xeon).", "HSE06 single point with band energies (10 atoms, 50 k-points, bands at 9 k-points): 26 s on 16 vCPUs (AMD EPYC).", "HSE06 single point, 4 runs (cell with vacuum): from 19 s (10 atoms, 12 k-points) to 1.8 min (20 atoms, 8 k-points) on 16 vCPUs, summing to 4.0 min.", "Together these used 4.9 vCPU-hours.", "These runs were for 4 cuts of its faces together."]}}